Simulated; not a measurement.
{"formula": "SrZnPF", "space_group": "P4/nmm", "property": "point defect", "of": {"defect": "Fe on Zn's site"}, "method": {"name": "DD-RSH-CAM supercell at one k-point, with the atoms held where r²SCAN left them after a search in PBEsol, and corrected for its size", "program": "VASP 6.6.1, with our DFT code for the band gap and the permittivities, and pydefect 0.10.1 for the correction", "known_error": "Only four levels of V to Ni in semiconductors were checked, which were 0.5 eV from measured ones on average and up to 1.2."}, "notes": ["Charges from +2 to −2 were calculated, in a supercell of 64 atoms whose images lie 11.4 Å apart. There, at one mean-value k-point, away from Γ, VASP relaxed 25 defect structures with PBEsol, and then, with r²SCAN, the best at each charge that the defect held. A relaxation stops, often at its first step in the second functional, once it is predicted to gain under 4 meV more in the first or 8 meV in the second, and that gain is counted. One that runs out of steps may have up to 50 meV left. The size correction (after Kumagai and Oba) uses a static permittivity of 12.1 to 16.5 by axis.", "VASP then ran DD-RSH-CAM on four of the defect's structures and on the perfect cell, with the atoms held. Those are the states that were stable in r²SCAN or might become so, with any other spin that lay lowest in PBEsol but that neither of the two could hold, and the hybrid hasn't tested any other charge. The valence-band top is the perfect cell's highest level, moved by r²SCAN's step from its k-point to the true top, and the gap of 2.2 eV is DD-RSH-CAM's by our DFT code. DD-RSH-CAM's share of exact exchange falls from 100% at short range to 16% at long range, which is the inverse of the crystal's electronic permittivity, and is half way between at 0.4 Å.", "Where Fe has a partly filled d or f shell, its levels are less sure, since its structures and spins come from semilocal functionals, and a hybrid too can misplace such a shell.", "An electron that might trap itself beside it wasn't sought. Only the nearest neighbours are listed, so longer bonds may be left out.", "In our tests on seven alkali halides, DD-RSH-CAM's gap was within 0.45 eV of the measured one in five, and 0.8 and 1.3 eV too wide in the two fluorides. So this gap may be too wide, and levels may lie nearer one edge or both than is given.", "The remaining notes are on the crystal's structure and ground state.", "The gap in r²SCAN is typically 20 to 30% too narrow, by our tests."], "values": {"host_band_gap_eV": 2.25, "stable_charges": [1, 0], "transition_levels": [{"charges": "+1/0", "above_valence_band_eV": 0.59, "below_conduction_band_eV": 1.66}]}, "structure": {"origin_choice": 2, "cell": {"a": 4.013, "c": 9.014}, "sites": [["Sr", "2c", 0.25, 0.25, 0.3412], ["Zn", "2a", 0.75, 0.25, 0], ["P", "2c", 0.25, 0.25, 0.8392], ["F", "2b", 0.75, 0.25, 0.5]], "relaxed_in": "r²SCAN", "starting_structure": "a measured one from the Crystallography Open Database"}, "ground_state": {"method": "r²SCAN", "program": "our DFT code", "energy_above_hull_meV_per_atom": 0, "magnetic_order": "none"}, "notes_on_the_results": {"notes": ["As the Fermi level rises through the gap, the defect's charge goes from +1 to 0. (+1/0) lies 0.59 eV above the valence-band top and 1.66 eV below the conduction-band bottom. No negative state was found to be stable in the gap (though the crossing (0/−1) lies only 0.08 eV inside the conduction band).", "Counting from the valence-band top, the study from r²SCAN's energies, in HSE06's gap of 1.7 eV, has (+1/0) at 0.76 eV; (0/−1) at 1.37 eV. That puts (+1/0) 0.95 eV and (0/−1) 0.35 eV below HSE06's conduction-band bottom.", "At a charge of 0, with four unpaired electrons and 98% of the atoms' spin on one Fe, it has 4 P at 2.44 to 2.48 Å and 4 Zn at 2.83 Å, where Zn had 4 P at 2.48 Å and 4 Zn at 2.84 Å. At a charge of +1, with five unpaired electrons and 90% of the atoms' spin on one Fe, it has 4 P at 2.40 Å and 4 Zn at 2.85 Å, where Zn had 4 P at 2.48 Å and 4 Zn at 2.84 Å.", "In DD-RSH-CAM some of the charge is in a band at a charge of −2, so that state is left out."]}, "run_times": {"this_property": ["Our DFT code, r²SCAN DFPT permittivity and Born charges with their ground state (8 atoms, 144 k-points, 1,152-point k-mesh for the density and further k-points of its own for the field's response): 35 s on 16 vCPUs (AMD EPYC).", "Our DFT code, RPA@r²SCAN dielectric matrix at one q-point with its ground state (8 atoms, 4 k-points, 1,303 empty bands, 150 eV screening cutoff): 14 s on 16 vCPUs (AMD EPYC).", "Our DFT code, DD-RSH-CAM single point (8 atoms, 147 k-points): 23 s on 16 vCPUs (AMD EPYC).", "Our DFT code, r²SCAN single point (8 atoms, 64 k-points): 5 s on 4 vCPUs (AMD EPYC).", "Our DFT code, HSE06 single point (8 atoms, 147 k-points): 21 s on 16 vCPUs (AMD EPYC).", "Our DFT code, r²SCAN single point with band energies (8 atoms, 128 k-points, bands at 4 k-points): 7 s on 4 vCPUs (AMD EPYC).", "Our DFT code, r²SCAN DFPT Γ-point phonons, permittivity and Born charges with their ground state (8 atoms, 144 k-points, 1,152-point k-mesh for the density and further k-points of its own for the field's response): 47 s on 16 vCPUs (AMD EPYC).", "pydefect, finite-size charge corrections, 27 runs: 2 to 4 s each on 4 vCPUs, summing to 72 s.", "Its runs, timed or not, include those on the perfect crystal, and the semilocal search for the defect's structures."]}}